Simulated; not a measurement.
{"formula": "BaRh3Si2", "space_group": "P6/mmm", "property": "relaxed structure and formation energy", "method": {"name": "r²SCAN", "program": "dft", "known_error": "On alloys and other crystals with few anions or none in our tests, it missed measured formation enthalpies by 0.05 eV per atom and volumes by 1.5% on average. Its competing phases and elements may have used any of our builds. Put on one zero, their energies agreed within 0.13 meV per atom in nine of ten, but about one magnetic run in fifty ended in another state."}, "notes": ["A learned potential took the relaxation's first steps, and DFT finished it. No distortion of lower symmetry was looked for, except any that an order of spins or orbitals brings, so the crystal may be unstable against one.", "The hull is built from a list of measured and predicted phases of these elements, in the same method. Most of those were relaxed by a learned potential and then loosely by DFT, which in a few left the potential's cell as it was.", "In our tests the cohesive energies of 22 transition metals missed by 0.4 eV per atom on average, and a compound carries its elements' errors in proportion.", "The states at the Fermi level are averaged over about 0.1 eV.", "The formation energy is relative to bcc Ba, fcc Rh and diamond Si."], "structure": {"cell": {"a": 5.852, "c": 3.511}, "sites": [["Ba", "1a", 0, 0, 0], ["Rh", "3g", 0.5, 0, 0.5], ["Si", "2c", "1/3", "2/3", 0]], "relaxed_in": "r²SCAN", "before_relaxation": {"source": "a calculated one from the Alexandria database", "space_group": "P6/mmm", "cell": {"a": 5.856, "c": 3.578}, "sites": [["Ba", "1a", 0, 0, 0], ["Rh", "3g", 0.5, 0, 0.5], ["Si", "2c", "1/3", "2/3", 0]]}}, "values": {"formation_energy_eV_per_atom": -0.856, "energy_above_hull_meV_per_atom": 20, "cohesive_energy_eV_per_atom": 5.47, "band_gap_eV": 0.0, "states_at_fermi_level_per_eV_per_atom": 0.25, "unenhanced_sommerfeld_coefficient_mJ_per_K2_per_mol_of_atoms": 0.59, "density_g_per_cm3": 8.01, "volume_Å3_per_atom": 17.35, "magnetic_order": "none", "dimensions_of_bonding": 3, "is_polar": false, "nearest_neighbours_Å": {"Rh–Si": 2.44, "Ba–Si": 3.38}, "neighbours": {"Ba": "6 Si at 3.38 Å, 12 Rh at 3.41 Å and 2 Ba at 3.51 Å", "Rh": "4 Si at 2.44 Å, 4 Rh at 2.93 Å and 4 Ba at 3.41 Å", "Si": "6 Rh at 2.44 Å, 3 Ba at 3.38 Å and 3 Si at 3.38 Å"}, "lowest_mixture_of_other_formulas": [{"formula": "BaRh2Si2", "space_group": "P2_1/c", "share_of_atoms": 0.53, "formation_energy_eV_per_atom": -0.959, "structure_is_from": "the Materials Project"}, {"formula": "BaRh12Si6", "space_group": "R-3m", "share_of_atoms": 0.288, "formation_energy_eV_per_atom": -0.774, "structure_is_from": "Alexandria"}, {"formula": "Ba3Rh7Si2", "space_group": "R-3m", "share_of_atoms": 0.182, "formation_energy_eV_per_atom": -0.565, "structure_is_by_analogy": true}], "energy_above_that_mixture_meV_per_atom": -22}, "notes_on_the_results": {"notes": ["The crystal lies 20 meV per atom above another structure of this formula, one built by analogy with a form of LaRh₃Si₂, in space group Imma. That structure has a formation energy of −0.876 eV per atom and 17.2 Å³ per atom, and is listed with 12 atoms in its primitive cell. On its own mesh of k-points, that structure's gap is zero in r²SCAN.", "The relaxed crystal is itself among the listed phases, one from OQMD.", "No lower state came from starting with parallel spins."]}, "run_times": {"relaxation_and_ground_state": ["The learned potential PET-MAD, first guess at the structure, which DFT may not use (6 atoms): 13 s on 4 vCPUs (AMD EPYC).", "r²SCAN single point, 5 runs (6 atoms): from 6 s (360 k-points, light settings) to 11 s (1,134 k-points) on 4 vCPUs (AMD EPYC), summing to 42 s.", "r²SCAN relaxation (6 atoms, 539 k-points, 4 steps): 11 s on 4 vCPUs (AMD EPYC).", "r²SCAN single point with band energies (6 atoms, 539 k-points, bands at 184 k-points): 10 s on 4 vCPUs (AMD EPYC).", "Together these used 5.1 vCPU-minutes."]}}